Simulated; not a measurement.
{"formula": "ScGaO3", "space_group": "P6_3cm", "property": "orbital make-up of the electronic states", "method": {"name": "r²SCAN, with Löwdin's projections of the states", "program": "our DFT code", "known_error": "In our tests on 61 crystals, our DFT code and VASP agreed within 0.05 eV on a centre and 1 point on a share nine times in ten, but another choice of orbitals often changes a share by 10 to 60% of itself, and typically moves a centre by 0.1 eV, or by 0.3 for an early metal's d and 0.7 for a metal's p."}, "notes": ["Our DFT code projects the states on free atoms' orbitals, made orthogonal by Löwdin's method, and our own script averages over energy, so counts and shares are approximate.", "A shell's centre is the mean energy of the middle 80% of its filled states, over all its element's atoms, and its marks are the means around their 10% and 90% points. Its count includes its share of the bonds, so a formally empty shell has one too.", "What a shell has below the lowest energy that is counted, as in the 2s bands of N, O and F, is left out, so its count can be short.", "Energies are from the valence-band top, and states are counted down to −12 eV, or −17 for Ga 4s. A shell may have gaps between its marks, so its centre is a mean and needn't be a level. Weight in a distant band can pull a mark far out, and the centre too.", "The shares of the highest filled and the lowest empty state are means over any states that are degenerate with them. Those within 0.3 eV can differ, since a flatter band nearby can outweigh that state.", "The rest of the states lies in shells that aren't named, such as most elements' outer s, or in no orbital, as between the atoms. Most metals' empty p shells aren't projected on, so their neighbours' counts and shares take in part of that weight.", "The d shell of Sc is wide enough to take in part of the neighbours' states, so its weight in the filled states can be too high.", "The remaining notes are on the crystal's structure and ground state.", "The gap in r²SCAN is typically 20 to 30% too narrow, by our tests."], "caution": "The crystal's structure or ground state is in some doubt; see the notes after the results.", "structure": {"cell": {"a": 5.719, "c": 11.507}, "sites": [["Sc", "2a", 0, 0, 0], ["Sc", "4b", "1/3", "2/3", 0.0386], ["Ga", "6c", 0.3339, 0, 0.2731], ["O", "2a", 0, 0, 0.2988], ["O", "4b", "1/3", "2/3", 0.2519], ["O", "6c", 0.306, 0, 0.106], ["O", "6c", 0.3611, 0, 0.438]], "relaxed_in": "r²SCAN", "starting_structure": "a calculated one from the Materials Project"}, "values": {"filled_shells": {"Sc 3d": {"electrons_per_atom": 1.1, "centre_eV": -2.15, "lower_mark_eV": -4.1, "upper_mark_eV": -0.7}, "Ga 4s": {"electrons_per_atom": 0.5, "centre_eV": -5.65, "lower_mark_eV": -6.9, "upper_mark_eV": -3.3}, "Ga 4p": {"electrons_per_atom": 0.7, "centre_eV": -3.57, "lower_mark_eV": -5.3, "upper_mark_eV": -1.6}, "O 2p": {"electrons_per_atom": 5.0, "centre_eV": -2.03, "lower_mark_eV": -4.7, "upper_mark_eV": -0.4}}, "shares_within_0.3_eV_of_the_valence_band_top_percent": {"O 2p": 95, "Sc 3d": 2, "the rest": 2}, "shares_within_0.3_eV_of_the_conduction_band_bottom_percent": {"Ga 4s": 44, "O 2p": 14, "Sc 3d": 4, "Ga 4p": 3, "the rest": 35}, "shares_of_the_highest_filled_state_percent": {"O 2p": 95, "Sc 3d": 2, "the rest": 2}, "shares_of_the_lowest_empty_state_percent": {"Ga 4s": 46, "O 2p": 12, "Sc 3d": 3, "the rest": 39}}, "ground_state": {"method": "r²SCAN", "program": "our DFT code", "energy_above_hull_meV_per_atom": 0, "magnetic_order": "none"}, "notes_on_the_results": {"notes": ["The remaining notes are on the crystal's structure and ground state.", "Only estimates put some other structures of this formula higher, so one may still be lower. They rest partly on a stored DFT result in VASP's r²SCAN, shifted by a fit to the scale of our DFT code's r²SCAN, and partly on a structure that a learned potential relaxed, and DFT didn't."]}, "run_times": {"this_property": ["Our DFT code, r²SCAN single point with density of states (30 atoms, 75 k-points, 605-point k-mesh for the density of states): 36 s on 16 vCPUs (AMD EPYC)."]}}